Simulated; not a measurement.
{"formula": "MgTaCo2", "space_group": "Fm-3m", "property": "magnetic ground state among collinear orders", "method": {"name": "r²SCAN", "program": "dft", "known_error": "On metals of V to Ni other than oxides and halides in our tests, it told rightly whether a magnet has a net moment or is an antiferromagnet in 82 of 96, made strong magnets' net moments 14% too large on average, and gave moments to 13 of 22 that have no magnetic order. Its competing phases and elements may have used any of our builds. Put on one zero, their energies agreed within 0.13 meV per atom in nine of ten, but about one magnetic run in fifty ended in another state."}, "notes": ["The moments are spins alone, and a site's is that within a sphere whose radius is about 0.4 of its atom's shortest bond.", "The values with spin–orbit coupling rest on a further run, with no atom moved and the spins started along c. All the others leave it out.", "r²SCAN puts the magnetic metals Cr, Fe and Co too low in energy beside many of their compounds, so one that has been made can seem unstable, most of all where that element is among its competing phases.", "Plain r²SCAN's moments in the antiferromagnetic metals that we tested were about right where the measured ones are large, but 1 to 2 μB too high where those are about 2 μB or less. Plain r²SCAN also gives moments, small or large, to many metals that have no magnetic order."], "caution": "Some of these results are doubtful; see the notes after them.", "structure": {"cell": {"a": 6.036}, "sites": [["Mg", "4a", 0, 0, 0], ["Ta", "4b", 0.5, 0.5, 0.5], ["Co", "8c", 0.25, 0.25, 0.25]], "relaxed_in": "r²SCAN", "starting_structure": "a calculated one from the Alexandria database"}, "values": {"magnetic_order": "antiferromagnetic", "kind_of_order_is_decided_in_this_method": true, "net_moment_μB_per_formula_unit": 0.0, "site_moments_μB": {"Co": [1.3, -1.3]}, "with_spin_orbit": {"sizes_of_spin_moments_μB": {"Co": 1.29}}, "without_it_on_the_same_k_points": {"sizes_of_spin_moments_μB": {"Co": 1.3}}, "list_of_orders": [{"order": "the ground state's order (spins opposed in 1/3 of the Co–Co pairs at 3.00 Å)", "energy_meV_per_magnetic_atom": -36}, {"order": "parallel spins (0.9 μB on Co)", "energy_meV_per_magnetic_atom": 0}, {"order": "spins opposed in half of the Co–Co pairs at 3.00 Å", "energy_meV_per_magnetic_atom": 50}, {"order": "spins opposed in 2/3 of the Co–Co pairs at 3.00 Å (1.0 μB on Co)", "energy_meV_per_magnetic_atom": 65}, {"order": "spins opposed in all of the Co–Co pairs at 3.00 Å (0.9 μB on Co)", "energy_meV_per_magnetic_atom": 141}]}, "ground_state": {"method": "r²SCAN", "program": "dft", "energy_above_hull_meV_per_atom": 13}, "notes_on_the_results": {"notes": ["By their coarse meshes of k-points, the list's energies can be several meV off.", "Spins are opposed in 1/3 of the Co–Co pairs at 3.02 Å and in 2/3 at 4.27 Å. The spins form alternating (100) layers, 3.0 Å apart.", "This is the lowest state found from seven collinear starts. The list's distances and energies, per Co, are from rougher runs with fewer k-points, on the structure relaxed from parallel spins. With the two compared states relaxed and with the full k-points, this state lies 51 meV per Co below parallel spins. The list leaves out further states, from +78 up.", "In its magnetic order, a distortion strains the crystal by up to 2.1%, which is averaged out in the structure that is given."]}}